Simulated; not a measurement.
{"formula": "Y3CoGa5", "space_group": "P-62m", "property": "electric field gradients and quadrupole couplings", "method": {"name": "r²SCAN", "program": "dft", "known_error": "In our tests on 74 crystals, 83 quadrupole couplings of various elements lay typically 10% from the measured ones, and within 25% four times in five, though small ones can be far off."}, "notes": ["The gradients are for atoms at rest. Vzz is the tensor's principal value of largest size. A coupling is the size of eQVzz/h, for the isotope's tabulated quadrupole moment Q (Stone, IAEA, INDC(NDS)-0833, 2021). A site's number counts its element's sites in the structure's order.", "The remaining notes are on the crystal's structure and ground state.", "r²SCAN puts the magnetic metals Cr, Fe and Co too low in energy beside many of their compounds, so one that has been made can seem unstable, most of all where that element is among its competing phases."], "caution": "Some of these results are doubtful; see the notes after them.", "structure": {"cell": {"a": 6.864, "c": 4.216}, "sites": [["Y", "3f", 0.4002, 0, 0], ["Co", "1a", 0, 0, 0], ["Ga", "2d", "1/3", "2/3", 0.5], ["Ga", "3g", 0.7698, 0, 0.5]], "relaxed_in": "r²SCAN", "starting_structure": "a calculated one from the Open Quantum Materials Database"}, "values": {"sites": {"Y": {"Vzz_1e21_V_per_m2": -4.29, "asymmetry": 0.08}, "Co": {"Vzz_1e21_V_per_m2": 2.53, "asymmetry": 0.0, "isotope": "59Co", "quadrupole_coupling_size_MHz": 25.7, "highest_NQR_line_MHz": 5.5}, "Ga1": {"Vzz_1e21_V_per_m2": -9.17, "asymmetry": 0.0, "Vzz_axis": "along c", "isotope": "69Ga", "quadrupole_coupling_size_MHz": 37.9, "highest_NQR_line_MHz": 19.0}, "Ga2": {"Vzz_1e21_V_per_m2": -7.23, "asymmetry": 0.22, "Vzz_axis": "along c", "isotope": "69Ga", "quadrupole_coupling_size_MHz": 29.9, "highest_NQR_line_MHz": 15.1}}}, "ground_state": {"method": "r²SCAN", "program": "dft", "energy_above_hull_meV_per_atom": 26, "magnetic_order": "none"}, "notes_on_the_results": {"notes": ["By Löwdin's projections, Ga1's p orbital along the axis of Vzz holds 0.98 electrons, and the two across it 0.74 each on average; Ga2's p orbital along the axis of Vzz holds 0.94 electrons, and the two across it 0.70 each on average. These counts move charge from anions to cations, so they compare only between sites with like neighbours, and to about 0.03 electron. In our tests such counts followed large changes of a gradient, but not always those of about 10%.", "At Y and Co, a coarser mesh of k-points may change the gradient by up to a quarter, or by 0.04 × 10²¹ V/m² where it is small."]}, "run_times": {"this_property": ["r²SCAN single point with electric field gradients (9 atoms, 2,736 k-points): 23 s on 16 vCPUs (AMD EPYC).", "r²SCAN single point with electric field gradients (9 atoms, 1,500 k-points): 49 s on 4 vCPUs (AMD EPYC).", "r²SCAN single point (9 atoms, 588 k-points): 36 s on 4 vCPUs (AMD EPYC).", "Together these used 12 vCPU-minutes."]}}